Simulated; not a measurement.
{"formula": "Sc(OH)Br2·5H2O", "space_group": "P-1", "property": "band gap", "method": {"name": "HSE06, without phonons or spin–orbit coupling, but for the values that name the coupling", "program": "dft", "known_error": "In our tests on crystals of molecules or rare-gas atoms, HSE06's gap was 2 to 4.6 eV narrower than our G₀W₀'s and 3.8 narrower than one measured band gap, though 0.3 above one edge of absorption."}, "notes": ["Coordinates of k are in the reciprocal axes of the conventional cell."], "structure": {"cell": {"a": 7.213, "b": 8.293, "c": 8.645, "alpha": 94.16, "beta": 114.64, "gamma": 102.91}, "sites": [["Sc", "2i", 0.1273, 0.1591, 0.1733], ["O", "2i", 0.0269, 0.8998, 0.0929], ["O", "2i", 0.0513, 0.9189, 0.6829], ["O", "2i", 0.0494, 0.6511, 0.8882], ["O", "2i", 0.2953, 0.3572, 0.41], ["O", "2i", 0.3709, 0.3275, 0.1223], ["O", "2i", 0.4037, 0.083, 0.3417], ["H", "2i", 0.0359, 0.5541, 0.8092], ["H", "2i", 0.0455, 0.8223, 0.1739], ["H", "2i", 0.0689, 0.8424, 0.6013], ["H", "2i", 0.1586, 0.0261, 0.7125], ["H", "2i", 0.1875, 0.6762, 0.9892], ["H", "2i", 0.2563, 0.4609, 0.4265], ["H", "2i", 0.3477, 0.3234, 0.5231], ["H", "2i", 0.3849, 0.3068, 0.0155], ["H", "2i", 0.4265, 0.4484, 0.1664], ["H", "2i", 0.4239, 0.9756, 0.3096], ["H", "2i", 0.4545, 0.8392, 0.5877], ["Br", "2i", 0.1169, 0.6826, 0.4084], ["Br", "2i", 0.4691, 0.2522, 0.7923]], "relaxed_in": "r²SCAN+rVV10", "starting_structure": "a measured one from the Crystallography Open Database"}, "values": {"band_gap_eV": 5.55, "gap_type": "indirect, but nearly direct", "valence_top_at": "zone-boundary point k = (0, 0.5, −0.5)", "conduction_bottom_at": "Γ", "least_direct_gap_eV": 5.58, "least_direct_gap_at": "Γ", "band_gap_with_spin_orbit_eV": 5.5}, "ground_state": {"method": "r²SCAN+rVV10", "program": "dft", "energy_above_hull_meV_per_atom": 0, "band_gap_eV": 4.62, "magnetic_order": "none"}, "notes_on_the_results": {"notes": ["The gap with spin–orbit coupling is HSE06's, less the 0.05 eV that the coupling takes from the gap in r²SCAN on this structure."]}, "run_times": {"this_property": ["HSE06 single point with band energies (40 atoms, 12 k-points, bands at 6 k-points): 20 s on 16 vCPUs (Intel Xeon 6975P-C).", "r²SCAN single point (40 atoms, 24 k-points): 32 s on 4 vCPUs (Intel Xeon Platinum 8259CL).", "r²SCAN single point (40 atoms, 96 k-points): 15 s on 16 vCPUs (AMD EPYC).", "r²SCAN single point with band energies, 2 runs (40 atoms, 24 k-points): 9 s (bands at 29 k-points) and 15 s (bands at 116 k-points) on 16 vCPUs (AMD EPYC).", "r²SCAN+SOC single point with band energies (40 atoms, 24 k-points, with a search for the band edges over many further k-points): 20 s on 16 vCPUs (AMD EPYC).", "Together these used 23 vCPU-minutes.", "Of these, the runs added for a study of the band edges with spin–orbit coupling (methods run: r²SCAN, r²SCAN+SOC) used 18 vCPU-minutes.", "A calculation may also rest on runs that weren't added for it."]}}